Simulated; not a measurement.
{"material": "amorphous Mg₀.₆Ti₀.₄O₁.₄ on GaAs", "family": "amorphous insulators on silicon, germanium and other cubic channels", "design": {"channel": "GaAs", "host": "Mg", "guest": "Ti", "share": 0.4, "nitrogen": 0}, "what": "one cell of amorphous Mg₀.₆Ti₀.₄O₁.₄", "formula": "Mg30Ti20O70", "method": "Quenched from the melt with the learned potential PET-MAD, which also gave the vibrations, and relaxed with its cell in r²SCAN (our DFT code). The gap with vibrations is from one snapshot, so its difference from the gap at rest is noisy. A gap is at Γ. It passes over one filled level for every 20 anions, and up to as many empty ones that are spread over fewer than ten atoms. The optical permittivity is from r²SCAN in VASP.", "check_against_measurements": {"summary": "This method failed its check, against internal photoemission from one group on 12 channels and photoemission from seven groups on silicon. Between channels, a change in the insulator's conduction edge over the channel's valence edge was 0.68 eV off (root mean square), where 0.5 was allowed and predicting no change gives 0.70. A change of insulator was 0.69 eV off for electrons, against 0.64, and 0.87 for holes, against 0.92. Without silica, both were about twice as far off as predicting no change. Against internal photoemission, the conduction edges of insulators other than silica lay 0.5 eV too low on silicon, on average, and 0.5 eV too high on germanium. Barriers for holes were 0.7 eV too high on average, and Al₂O₃'s and HfO₂'s on silicon 0.9 to 2.3 eV too high. Nine of the alloy channels weren't compared, SiGe among them. The channel's gap, which the barrier for electrons subtracts, is unchecked, as are the density, the permittivity and the bonds.", "properties": {}}, "caveats": ["By our own rule, a cell is partly crystallised if its cations' strongest Bragg peak is over half a perfect crystal's. Glassy ones have 0.15 to 0.4 of it, and some lie between.", "The hybrid's gaps of these glasses can miss those of real films by about 2 eV either way. Silica's is 9.9 eV against a measured 8.9 (Afanas'ev and Stesmans, 2000)."], "quench_ps": 14.1, "partly_crystallised": false, "density_g_cm3": 3.194, "optical_permittivity_zz": 3.503, "gap_ev": {"r2scan": 3.691, "hse06": 4.853, "dielectric_dependent_pbe0": 5.985, "dielectric_dependent_pbe0_with_vibrations": 6.062}, "cations": {"Mg": {"anions_around": 4.833, "median_bond_angstrom": 2.041}, "Ti": {"anions_around": 5.05, "median_bond_angstrom": 1.905}}, "largest_force_left_ev_angstrom": 0.032, "structure_from_learned_potential": {"lattice_angstrom": [[11.4, 0.0, 0.0], [0.0, 11.4, 0.0], [0.0, 0.0, 11.4]], "sites_fractional": [["O", 0.0946, 0.8699, 0.6732], ["O", 0.5861, 0.7078, 0.6217], ["O", 0.8558, 0.1586, 0.1143], ["O", 0.8726, 0.9283, 0.0382], ["Mg", 0.8235, 0.3272, 0.5725], ["O", 0.3032, 0.4654, 0.3963], ["Mg", 0.3636, 0.5789, 0.7743], ["O", 0.1665, 0.3109, 0.5107], ["Mg", 0.0447, 0.8819, 0.033], ["O", 0.1236, 0.5931, 0.0346], ["O", 0.5754, 0.1285, 0.3977], ["O", 0.5602, 0.1375, 0.9722], ["Mg", 0.19, 0.0619, 0.8373], ["O", 0.3102, 0.9462, 0.7887], ["Mg", 0.3275, 0.6115, 0.4675], ["O", 0.3089, 0.4688, 0.9003], ["Mg", 0.6641, 0.2738, 0.3649], ["Mg", 0.7881, 0.5442, 0.146], ["Mg", 0.1791, 0.7238, 0.645], ["Mg", 0.4116, 0.1059, 0.3453], ["Ti", 0.6415, 0.2274, 0.847], ["Ti", 0.0579, 0.532, 0.1593], ["Ti", 0.245, 0.2189, 0.6131], ["Mg", 0.0983, 0.627, 0.872], ["O", 0.2471, 0.3357, 0.7207], ["Mg", 0.5919, 0.7873, 0.7737], ["Ti", 0.115, 0.0543, 0.3143], ["O", 0.34, 0.2555, 0.3134], ["Mg", 0.9164, 0.1564, 0.4272], ["O", 0.9465, 0.2398, 0.8774], ["O", 0.0831, 0.5286, 0.4637], ["Mg", 0.0014, 0.2415, 0.7231], ["O", 0.686, 0.8345, 0.9162], ["O", 0.0529, 0.2087, 0.3023], ["Ti", 0.568, 0.3797, 0.0883], ["O", 0.6817, 0.2421, 0.6842], ["Ti", 0.6337, 0.5631, 0.6861], ["Mg", 0.1822, 0.3346, 0.337], ["O", 0.9504, 0.6142, 0.2725], ["O", 0.2712, 0.5625, 0.6215], ["O", 0.2196, 0.8296, 0.0175], ["O", 0.7126, 0.6013, 0.2878], ["Ti", 0.9082, 0.5443, 0.7051], ["Mg", 0.7651, 0.0777, 0.6771], ["O", 0.6498, 0.9739, 0.1064], ["O", 0.8287, 0.3021, 0.395], ["O", 0.5847, 0.7599, 0.1276], ["O", 0.1341, 0.1254, 0.684], ["O", 0.0426, 0.9918, 0.8893], ["O", 0.2611, 0.0234, 0.3738], ["O", 0.5027, 0.4813, 0.6898], ["Mg", 0.8195, 0.6823, 0.8827], ["Ti", 0.1396, 0.4632, 0.5984], ["O", 0.6934, 0.9718, 0.5555], ["O", 0.7357, 0.0868, 0.859], ["O", 0.354, 0.8271, 0.2295], ["O", 0.453, 0.7198, 0.8541], ["O", 0.9029, 0.1648, 0.6003], ["O", 0.9424, 0.746, 0.4568], ["Ti", 0.5978, 0.9784, 0.9213], ["Ti", 0.751, 0.8265, 0.0816], ["Mg", 0.6852, 0.1433, 0.1083], ["Ti", 0.9895, 0.8741, 0.7881], ["O", 0.5424, 0.3586, 0.4584], ["Ti", 0.5009, 0.9083, 0.1653], ["O", 0.6259, 0.5248, 0.0713], ["Mg", 0.4249, 0.9932, 0.659], ["O", 0.4726, 0.6689, 0.3941], ["O", 0.8797, 0.9433, 0.6931], ["O", 0.9844, 0.3964, 0.6459], ["O", 0.4535, 0.918, 0.9931], ["O", 0.9872, 0.758, 0.8974], ["O", 0.7659, 0.4825, 0.63], ["O", 0.2385, 0.7104, 0.8096], ["Ti", 0.3285, 0.8245, 0.8865], ["O", 0.2786, 0.1807, 0.923], ["Mg", 0.3099, 0.8626, 0.3985], ["Mg", 0.3105, 0.467, 0.0808], ["Mg", 0.5219, 0.305, 0.6255], ["Ti", 0.815, 0.7112, 0.3362], ["O", 0.4379, 0.0554, 0.1829], ["O", 0.6429, 0.2876, 0.1929], ["O", 0.4729, 0.4549, 0.2144], ["Mg", 0.5568, 0.6609, 0.9828], ["Ti", 0.4249, 0.3825, 0.3511], ["O", 0.3768, 0.6305, 0.0917], ["Mg", 0.8759, 0.3699, 0.954], ["O", 0.7994, 0.0622, 0.3366], ["Mg", 0.885, 0.0011, 0.1989], ["O", 0.3912, 0.1582, 0.5972], ["O", 0.8126, 0.8363, 0.2394], ["O", 0.6943, 0.3332, 0.9523], ["Mg", 0.8975, 0.0947, 0.9536], ["Ti", 0.3451, 0.3169, 0.8658], ["O", 0.4263, 0.8719, 0.5322], ["Mg", 0.5449, 0.6196, 0.2304], ["O", 0.85, 0.6982, 0.7033], ["O", 0.4223, 0.325, 0.032], ["Ti", 0.2661, 0.7292, 0.1402], ["O", 0.1594, 0.6665, 0.2472], ["O", 0.9024, 0.5196, 0.8593], ["Ti", 0.067, 0.6702, 0.3915], ["O", 0.5517, 0.9581, 0.7708], ["Mg", 0.0205, 0.0171, 0.6015], ["O", 0.061, 0.9683, 0.1916], ["O", 0.485, 0.274, 0.7997], ["O", 0.0685, 0.591, 0.6969], ["Mg", 0.401, 0.1418, 0.042], ["O", 0.9192, 0.4313, 0.1191], ["Mg", 0.8197, 0.8205, 0.5796], ["Mg", 0.9064, 0.2844, 0.2229], ["O", 0.5561, 0.8973, 0.3345], ["O", 0.6581, 0.6183, 0.8324], ["O", 0.2038, 0.74, 0.4657], ["Ti", 0.6687, 0.0021, 0.4026], ["O", 0.81, 0.6829, 0.0521], ["O", 0.0228, 0.015, 0.4344], ["O", 0.7158, 0.7734, 0.4497], ["O", 0.1676, 0.4235, 0.1881], ["Ti", 0.5483, 0.7806, 0.4734]]}, "structure_after_r2scan": {"lattice_angstrom": [[11.112, -0.109, 0.045], [-0.109, 11.539, -0.034], [0.045, -0.034, 11.378]], "sites_fractional": [["O", 0.0796, 0.8645, 0.6763], ["O", 0.6223, 0.7154, 0.6179], ["O", 0.843, 0.1563, 0.1293], ["O", 0.8742, 0.9357, 0.0406], ["Mg", 0.8248, 0.3189, 0.5788], ["O", 0.3086, 0.4508, 0.4031], ["Mg", 0.3621, 0.5806, 0.7698], ["O", 0.1616, 0.3021, 0.5061], ["Mg", 0.0452, 0.8865, 0.0299], ["O", 0.1248, 0.6018, 0.0409], ["O", 0.5983, 0.1261, 0.3222], ["O", 0.5589, 0.1388, 0.9751], ["Mg", 0.1924, 0.0571, 0.8322], ["O", 0.3144, 0.9456, 0.7834], ["Mg", 0.317, 0.6063, 0.4542], ["O", 0.3024, 0.4703, 0.8974], ["Mg", 0.6736, 0.2761, 0.3614], ["Mg", 0.7915, 0.5541, 0.1627], ["Mg", 0.177, 0.7265, 0.6435], ["Mg", 0.4215, 0.1011, 0.327], ["Ti", 0.6421, 0.2314, 0.8513], ["Ti", 0.0604, 0.5321, 0.1645], ["Ti", 0.2444, 0.2146, 0.6078], ["Mg", 0.0953, 0.627, 0.8748], ["O", 0.2494, 0.3375, 0.7109], ["Mg", 0.5988, 0.7903, 0.7746], ["Ti", 0.1267, 0.0516, 0.3146], ["O", 0.3463, 0.2502, 0.3009], ["Mg", 0.9304, 0.1564, 0.4332], ["O", 0.9474, 0.2434, 0.89], ["O", 0.0843, 0.5221, 0.4593], ["Mg", 0.9997, 0.234, 0.733], ["O", 0.6931, 0.8362, 0.9163], ["O", 0.0602, 0.2021, 0.2974], ["Ti", 0.5755, 0.3895, 0.0834], ["O", 0.684, 0.2453, 0.6902], ["Ti", 0.6419, 0.5657, 0.6896], ["Mg", 0.1861, 0.328, 0.3325], ["O", 0.946, 0.6242, 0.2687], ["O", 0.2737, 0.5614, 0.6149], ["O", 0.2166, 0.8267, 0.0113], ["O", 0.7051, 0.6179, 0.3029], ["Ti", 0.914, 0.5317, 0.7131], ["Mg", 0.7509, 0.0732, 0.6763], ["O", 0.6456, 0.9723, 0.1055], ["O", 0.8394, 0.2971, 0.3999], ["O", 0.5825, 0.7628, 0.1293], ["O", 0.1337, 0.1221, 0.6841], ["O", 0.0347, 0.9937, 0.8814], ["O", 0.2745, 0.0186, 0.3745], ["O", 0.5046, 0.4879, 0.6839], ["Mg", 0.8223, 0.6708, 0.8917], ["Ti", 0.1455, 0.4561, 0.5968], ["O", 0.6293, 0.0283, 0.5512], ["O", 0.7383, 0.0907, 0.8599], ["O", 0.3451, 0.8202, 0.2198], ["O", 0.4552, 0.7194, 0.8441], ["O", 0.9005, 0.1562, 0.607], ["O", 0.9312, 0.7312, 0.466], ["Ti", 0.6073, 0.9844, 0.9229], ["Ti", 0.7506, 0.829, 0.0799], ["Mg", 0.6637, 0.1389, 0.1467], ["Ti", 0.971, 0.8726, 0.7902], ["O", 0.5483, 0.3456, 0.4561], ["Ti", 0.4862, 0.9048, 0.1522], ["O", 0.6286, 0.5357, 0.0781], ["Mg", 0.4525, 0.0006, 0.6445], ["O", 0.4664, 0.6739, 0.3926], ["O", 0.8535, 0.9285, 0.6848], ["O", 0.9873, 0.3869, 0.6529], ["O", 0.4552, 0.9063, 0.9866], ["O", 0.9856, 0.7604, 0.8998], ["O", 0.7681, 0.4744, 0.6364], ["O", 0.2362, 0.7086, 0.8049], ["Ti", 0.3298, 0.8249, 0.8786], ["O", 0.2717, 0.1853, 0.9182], ["Mg", 0.3212, 0.8586, 0.3934], ["Mg", 0.3163, 0.4653, 0.0818], ["Mg", 0.5234, 0.3088, 0.6269], ["Ti", 0.8137, 0.728, 0.3395], ["O", 0.4224, 0.0503, 0.1644], ["O", 0.653, 0.3106, 0.192], ["O", 0.4653, 0.4613, 0.2121], ["Mg", 0.5484, 0.6634, 0.9839], ["Ti", 0.4318, 0.3763, 0.3459], ["O", 0.3776, 0.6317, 0.0792], ["Mg", 0.8785, 0.3742, 0.9633], ["O", 0.816, 0.0455, 0.3597], ["Mg", 0.8879, 0.0042, 0.2045], ["O", 0.3959, 0.1617, 0.5935], ["O", 0.8173, 0.8427, 0.237], ["O", 0.694, 0.3445, 0.9503], ["Mg", 0.8913, 0.1005, 0.9645], ["Ti", 0.3396, 0.3213, 0.8619], ["O", 0.4219, 0.8545, 0.5481], ["Mg", 0.5388, 0.6249, 0.2306], ["O", 0.8542, 0.6823, 0.714], ["O", 0.4234, 0.3313, 0.0284], ["Ti", 0.2572, 0.7199, 0.1287], ["O", 0.1684, 0.6499, 0.255], ["O", 0.9175, 0.5184, 0.8709], ["Ti", 0.0637, 0.6622, 0.3948], ["O", 0.5621, 0.9582, 0.7722], ["Mg", 0.0108, 0.0106, 0.6044], ["O", 0.0672, 0.9664, 0.1927], ["O", 0.4849, 0.2793, 0.8006], ["O", 0.072, 0.584, 0.6935], ["Mg", 0.3944, 0.1571, 0.0398], ["O", 0.9173, 0.4335, 0.1294], ["Mg", 0.8111, 0.788, 0.5889], ["Mg", 0.9108, 0.2825, 0.2262], ["O", 0.5277, 0.9053, 0.3438], ["O", 0.6573, 0.6139, 0.8395], ["O", 0.199, 0.7394, 0.4641], ["Ti", 0.6667, 0.0004, 0.4012], ["O", 0.812, 0.6865, 0.0595], ["O", 0.0388, 0.0175, 0.4401], ["O", 0.7157, 0.8245, 0.4455], ["O", 0.1685, 0.4212, 0.1856], ["Ti", 0.5451, 0.7848, 0.4743]]}, "run_times": ["r²SCAN and HSE06 on the channel's crystal in our DFT code (8 atoms): 46 s on 16 vCPUs (Intel Xeon).", "melt, quench and vibrations of the glass with PET-MAD, 6 runs (120 atoms): 4,976 to 8,808 s each on 4 vCPUs (AMD EPYC).", "r²SCAN relaxation of the glass in our DFT code, 6 runs (120 atoms): 245 to 860 s each on 16 vCPUs (AMD EPYC, Intel Xeon).", "levels of the glass in our DFT code, once with HSE06 and twice with dielectric-dependent PBE0, 6 runs (120 atoms): 356 to 1,437 s each on 16 vCPUs (AMD EPYC, Intel Xeon).", "melt and quench of the insulator on the channel with PET-MAD, 10 runs (244 atoms): 561 to 2,334 s each on 16 vCPUs (AMD EPYC, Intel Xeon).", "r²SCAN relaxation of the stack in our DFT code, 10 runs (244 atoms): 209 to 630 s each on 16 vCPUs (AMD EPYC, Intel Xeon)."]}